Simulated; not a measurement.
{"formula": "VRh5Al4", "space_group": "P4/mmm", "property": "Bader charges", "method": {"name": "r²SCAN, with Bader's analysis of the density", "program": "our DFT code", "known_error": "In our tests on over 100 crystals, our DFT code's and VASP's mean charges of an element differed by 0.01 e in the median, and by about 0.3 e at most, in perchlorates, where our DFT code's match a calculation with all the electrons."}, "notes": ["Sites are numbered by element in the order of the structure's list, and are given only where an element's atoms differ by 0.05 e or more.", "A Bader charge is not an oxidation state: in a salt it's usually smaller, and in an alloy it also counts how the atoms share the space.", "Our own script averages the atoms' charges, and gives any maximum of the density on a bond between two like atoms of a non-metal or metalloid to those atoms.", "Electrons between the atoms, as in an electride, count as an atom's unless the density has a maximum there.", "The remaining notes are on the crystal's structure and ground state.", "r²SCAN can give a metal moments that are too large, or that the real one lacks, and can choose the wrong order."], "caution": "The crystal's structure or ground state is in some doubt; see the notes after the results.", "structure": {"cell": {"a": 2.924, "c": 15.594}, "sites": [["V", "1a", 0, 0, 0], ["Rh", "1d", 0.5, 0.5, 0.5], ["Rh", "2h", 0.5, 0.5, 0.1104], ["Rh", "2h", 0.5, 0.5, 0.3065], ["Al", "2g", 0, 0, 0.2063], ["Al", "2g", 0, 0, 0.4024]], "relaxed_in": "r²SCAN", "starting_structure": "a calculated one from the Alexandria database"}, "values": {"mean_charges_e": {"V": 1.14, "Rh": -1.91, "Al": 2.1}, "charges_of_unlike_sites_e": {"Rh1": -2.08, "Rh2": -1.65, "Rh3": -2.08, "Al1": 2.08, "Al2": 2.13}, "mean_basin_volumes_Å3": {"V": 10.3, "Rh": 20.7, "Al": 4.9}}, "ground_state": {"method": "r²SCAN", "program": "our DFT code", "energy_above_hull_meV_per_atom": 19, "magnetic_order": "antiferromagnetic"}, "notes_on_the_results": {"notes": ["The remaining notes are on the crystal's structure and ground state.", "In its magnetic order, a distortion shifts atoms by up to 0.04 Å, which is averaged out in the structure that is given."]}, "run_times": {"this_property": ["Our DFT code, r²SCAN single point with Bader charges (40 atoms, 192 k-points, spin-polarised): 5.1 min on 16 vCPUs (AMD EPYC)."]}}